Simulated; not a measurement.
{"formula": "Cs2KTlCl4", "space_group": "P2/m", "property": "Bader charges", "method": {"name": "r²SCAN+rVV10, with Bader's analysis of the density", "program": "our DFT code", "known_error": "In our tests on over 100 crystals, our DFT code's and VASP's mean charges of an element differed by 0.01 e in the median, and by about 0.3 e at most, in perchlorates, where our DFT code's match a calculation with all the electrons."}, "notes": ["A Bader charge is not an oxidation state: in a salt it's usually smaller, and in an alloy it also counts how the atoms share the space.", "Our own script averages the atoms' charges, and gives any maximum of the density on a bond between two like atoms of a non-metal or metalloid to those atoms.", "The values leave out spin–orbit coupling.", "The remaining notes are on the crystal's structure and ground state.", "Without spin–orbit coupling, the gap in r²SCAN+rVV10 of a halide of Tl or Pb is typically about 10% too narrow.", "With spin–orbit coupling a gap in r²SCAN+rVV10 is usually too narrow, so it needn't be nearer the real one than the gap without."], "structure": {"cell": {"a": 8.077, "b": 4.647, "c": 8.118, "beta": 109.18}, "sites": [["Cs", "1a", 0, 0, 0], ["Cs", "1e", 0.5, 0.5, 0], ["K", "1f", 0, 0.5, 0.5], ["Tl", "1g", 0.5, 0, 0.5], ["Cl", "2m", 0.2368, 0, 0.7225], ["Cl", "2n", 0.2536, 0.5, 0.2751]], "relaxed_in": "r²SCAN+rVV10", "starting_structure": "a calculated one from the Alexandria database"}, "values": {"mean_charges_e": {"Cs": 0.85, "K": 0.86, "Tl": 0.72, "Cl": -0.82}, "mean_basin_volumes_Å3": {"Cs": 38.9, "K": 22.1, "Tl": 33.3, "Cl": 37.6}}, "ground_state": {"method": "r²SCAN+rVV10", "program": "our DFT code", "energy_above_hull_meV_per_atom": 39, "magnetic_order": "none"}, "run_times": {"this_property": ["Our DFT code, r²SCAN+rVV10 single point with Bader charges (8 atoms, 128 k-points): 24 s on 4 vCPUs (Intel Xeon)."]}}